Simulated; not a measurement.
{"formula": "BaRh3Ge2", "space_group": "P6/mmm", "property": "phonon spectrum", "method": {"name": "harmonic phonons by finite displacements in r²SCAN", "program": "Our DFT code for the forces and phonopy 4.13 for the interpolation, with our own scripts for the force constants and sums", "known_error": "In our tests of r²SCAN, 11 of 136 crystals with a measured structure had an imaginary mode, and in 7 crystals whose lowest mode was at 20i to 73i cm⁻¹, VASP's lay within 9 cm⁻¹ of it."}, "notes": ["The force constants are from frozen waves at 6 distinct wavevectors, on a superlattice that is at least 11 Å across.", "The electrons are smeared by 0.15 eV, which weakens any anomaly that comes from the Fermi surface.", "The zone's boundary is listed only where a wave doubles the cell.", "In a metal an imaginary mode can depend on the functional: in our test on a compound without moments, one of about 70i cm⁻¹ in r²SCAN was a real 75 in PBEsol.", "The k-points can move a metal's low modes far: in our tests a denser mesh raised one by half in one metal, and made a large imaginary one real in another.", "The dispersion's lines are in the reciprocal axes of the conventional cell, and run from Γ up to the wave that doubles the primitive cell. A point with * is interpolated, which is least sure for the lowest branches, and can make a real mode imaginary.", "A negative frequency is an imaginary one."], "caution": "Some of these results are doubtful; see the notes after them.", "values": {"has_imaginary_modes": true, "most_imaginary_frequency_cm-1": -68, "most_imaginary_at": "A", "highest_frequency_cm-1": 276, "optical_frequencies_at_gamma_cm-1": [58, 113, 113, 113, 125, 125, 135, 135, 191, 191, 195, 195, 201, 238, 247], "frequencies_at_zone_boundary_cm-1": {"A": [-68, -68, 87, 87, 88, 88, 110, 115, 116, 156, 166, 166, 178, 178, 207, 207, 257, 276], "L": [-56, 43, 96, 98, 101, 101, 105, 115, 118, 137, 145, 159, 170, 196, 202, 210, 262, 265], "M": [50, 77, 83, 87, 105, 116, 117, 119, 127, 131, 144, 164, 188, 201, 204, 210, 241, 242]}, "dispersion_cm-1": {"(ζ, 0, 0)": {"ζ = 0": [0, 0, 0, 58, 113, 113, 113, 125, 125, 135, 135, 191, 191, 195, 195, 201, 238, 247], "ζ = 1/8*": [22, 24, 40, 60, 111, 114, 114, 125, 126, 134, 134, 190, 190, 192, 197, 205, 238, 246], "ζ = 1/4*": [42, 43, 67, 76, 106, 114, 116, 123, 128, 130, 134, 183, 189, 194, 200, 209, 239, 245], "ζ = 3/8*": [48, 62, 80, 95, 103, 111, 118, 119, 128, 130, 139, 172, 188, 198, 203, 211, 240, 243], "ζ = 1/2": [50, 77, 83, 87, 105, 116, 117, 119, 127, 131, 144, 164, 188, 201, 204, 210, 241, 242]}, "(ζ, ζ, 0)": {"ζ = 0": [0, 0, 0, 58, 113, 113, 113, 125, 125, 135, 135, 191, 191, 195, 195, 201, 238, 247], "ζ = 1/6*": [45, 50, 71, 85, 105, 110, 118, 121, 127, 129, 136, 181, 188, 195, 199, 211, 239, 245], "ζ = 1/4*": [49, 72, 88, 94, 106, 110, 114, 119, 121, 132, 147, 172, 186, 197, 203, 212, 240, 243], "ζ = 1/3*": [50, 86, 86, 103, 103, 104, 115, 115, 121, 134, 161, 161, 186, 195, 209, 209, 241, 241], "ζ = 1/2": [50, 77, 83, 87, 105, 116, 117, 119, 127, 131, 144, 164, 188, 201, 204, 210, 241, 242]}, "(0, 0, ζ)": {"ζ = 0": [0, 0, 0, 58, 113, 113, 113, 125, 125, 135, 135, 191, 191, 195, 195, 201, 238, 247], "ζ = 1/8*": [32, 32, 56, 75, 110, 110, 114, 124, 124, 138, 138, 185, 191, 191, 195, 195, 249, 250], "ζ = 1/4": [58, 58, 87, 99, 99, 105, 105, 114, 115, 146, 146, 156, 190, 190, 200, 200, 255, 264], "ζ = 3/8*": [14, 14, 76, 76, 97, 97, 104, 116, 128, 145, 158, 158, 185, 185, 205, 205, 257, 273], "ζ = 1/2": [-68, -68, 87, 87, 88, 88, 110, 115, 116, 156, 166, 166, 178, 178, 207, 207, 257, 276]}}, "density_of_states": {"bin_width_cm-1": 20, "percent_of_modes": [0, 1, 4, 6, 12, 19, 10, 7, 7, 11, 10, 0, 8, 3], "percent_imaginary": 1.8}, "mean_frequency_cm-1": null, "zero_point_energy_meV_per_atom": null, "vibrational_entropy_J_per_K_mol_atoms": null, "isochoric_heat_capacity_J_per_K_mol_atoms": null}, "structure": {"cell": {"a": 5.876, "c": 3.671}, "sites": [["Ba", "1a", 0, 0, 0], ["Rh", "3g", 0.5, 0, 0.5], ["Ge", "2c", "1/3", "2/3", 0]], "relaxed_in": "r²SCAN", "starting_structure": "a calculated one from the Alexandria database"}, "ground_state": {"method": "r²SCAN", "program": "our DFT code", "energy_above_hull_meV_per_atom": 6, "magnetic_order": "none"}, "notes_on_the_results": {"notes": ["The imaginary modes weren't calculated again with more k-points, although too few can make one where the bands are steep.", "There are imaginary modes at 2 of the 6 wavevectors that were calculated. The lowest calculated mode is 68i cm⁻¹ at A. It has 61% of its kinetic energy on Rh and 39% on Ge. Ge moves furthest. So the crystal, as calculated, would distort at 0 K, unless zero-point motion prevents it. Heat can make such a structure stable, which harmonic phonons can't show.", "The sums over the modes don't count as values, since they need every mode to be real. With every imaginary mode, which is 1.8% of all, taken as a real one of the same size, the sums over the zone give a mean frequency of 144 cm⁻¹, a zero-point energy of 26.7 meV per atom, and at 298 K an entropy of 37.2 and a heat capacity of 23.8 J/(K·mol of atoms). The lowest gap in the spectrum runs from 212 to 238 cm⁻¹.", "The remaining notes are on the crystal's structure and ground state.", "The crystal lies 6 meV per atom above another structure of this formula, one from our own calculations in space group Imma."]}, "run_times": {"this_property": ["Our DFT code, r²SCAN single point (6 atoms, 1,600 k-points): 13 s on 4 vCPUs (AMD EPYC).", "Our DFT code, r²SCAN single point, 20 runs: from 17 s (6 atoms, 1,600 k-points) to 4.2 min (24 atoms, 400 k-points) on 16 vCPUs, summing to 23 min.", "phonopy, phonon spectrum and thermal properties from given force constants (6 atoms): 1 s on 4 vCPUs (AMD EPYC).", "phonopy, phonon density of states from given force constants (6 atoms): 1 s on 4 vCPUs (AMD EPYC).", "phonopy, phonon dispersion from given force constants (6 atoms): 1 s on 4 vCPUs (AMD EPYC).", "Together these used 6.2 vCPU-hours."]}}